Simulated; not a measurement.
{"film": "amorphous InGaZnO₄", "guest": "Au", "charge": "+1", "method": "Plane-wave PAW DFT in our DFT code, at Γ, in fixed periodic cells with one added atom of the guest. Many starts were proposed by a learned potential, and r²SCAN found every structure here, with a cutoff of 330 eV, coarse grids and a held total spin. Energies are single points at those structures, with a free spin and the program's search for lower electronic states, in r²SCAN, r²SCAN+rVV10 and PBEsol at 570 eV, and in HSE06 and DD-PBE0 at 510 eV. (The cutoffs are smooth, and the program's warnings quote their upper ends, 10% higher.) Another method may prefer another site, spin or path than r²SCAN's. DD-PBE0 is PBE0 with 1/ε∞ of exact exchange, here 0.25. A full shell with a wide gap was tested for a magnetic state only in r²SCAN. There is no spin–orbit coupling, and no thermal or zero-point term. A cell's highest filled and lowest empty Kohn–Sham levels are given where they lie at the guest, shifted for its images, which can put them outside the gap.", "cells": "The film is modelled by 6 periodic cells, with no surface, which were chosen from 8 for a low energy and a wide gap. First the learned potential PET-MAD-S 1.6 quenched them from the melt at a median rate of about 60 K/ps, with springs to keep hot anions from pairing. r²SCAN, in an earlier build of our DFT code, then aged each by keeping whichever of over 100 local disturbances lowered it, and r²SCAN+rVV10 relaxed it to zero stress. This record uses 3 of them.", "check_against_measurements": "This film and charge haven't been checked. In the method's main check, which it missed, singly charged ions' barriers in SiO₂ and As₂Se₃ were about a quarter too low. Six looser comparisons were from 56% too low to 31% too high, and four disputed or doubtful measurements were missed by factors of 2 to 9.", "known_errors": "Cells' barriers scatter by a median 21% of their mean. A missed chain leaves a barrier too high, and a missed site too low. Searched twice as hard from another seed, 11 barriers under 2.8 eV moved by a mean of 7% (37% at worst). Higher ones are usually too high: 11 moved by a mean of 12% (39% at worst), mostly downwards. The RPA, at r²SCAN's structures, differed from 113 full shells' barriers by a mean of 4%, and VASP's r²SCAN from 14 barriers by 1%. In cells four times as large, 9 barriers at charge +1 moved by a mean of 1.4%, and 3 other saddles weren't found again. Real films have rarer and deeper traps, and other defects, than a few small cells do.", "film_alone": {"atoms_in_a_cell": {"Ga": 15, "In": 15, "O": 60, "Zn": 15}, "density_g_per_cm3": 6.12, "r²SCAN_permittivity_at_Γ_as_a_median_of_three_cells": {"static": 12.6, "optical": 3.97}, "gap_at_Γ_eV": {"r²SCAN": 1.51, "r²SCAN+rVV10": 1.47, "PBEsol": 0.96, "HSE06": 2.66, "DD-PBE0": 3.38}}, "definitions": "A cell's barrier is the highest top on the lowest chain of hops found that takes the guest from its lowest site to a site at least 10 Å away, and counts from the lowest site. The search, in r²SCAN, pulled the guest from the low sites in many directions, ran elastic bands between some of them, converged the saddles that mattered, and relaxed to both sides of each. The other methods were run only at the first site and r²SCAN's one or two highest tops, so they can miss their own highest. It's that atom's own barrier, with no field and no other defect. The charge is the whole cell's, and the barrier has no correction for its images. The film's strain energy is that of its atoms as they stand, with the guest taken away, over the untouched film. Its lasting change compares the last site with the first, each emptied and relaxed. Two of the film's atoms count as bonded up to 0.33 Å over their covalent radii's sum, unless both are Si, Ge, B or P and they share two or more N, O or C neighbours. A bond is listed as broken or made only if their distance also changes by over 0.5 Å, and a metal's contacts with metals, Si or Ge aren't listed.", "this_charge's_mean_energy_over_the_stablest_at_mid-gap_eV": {"r²SCAN": 0.0, "HSE06": 0.0}, "mean_barrier_eV": {"r²SCAN": 2.52, "r²SCAN+rVV10": 2.52, "PBEsol": 2.35, "HSE06": 2.47, "DD-PBE0": 2.47}, "methods_spread_percent_of_r²SCAN's": 7, "methods_agree_on_the_cells'_order": true, "rates": {"about": "log₁₀ of the rate a second of such a move, from each method's mean barrier, with an assumed prefactor of 10¹³ a second, no field, and the film and the charge unchanged. An error of 0.2 eV is 1.5 powers of ten at 400 °C.", "100 °C": {"r²SCAN": -21.0, "r²SCAN+rVV10": -21.0, "PBEsol": -18.7, "HSE06": -20.4, "DD-PBE0": -20.4, "r²SCAN's_slowest_and_fastest_cells": [-26.4, -15.9]}, "400 °C": {"r²SCAN": -5.9, "r²SCAN+rVV10": -5.9, "PBEsol": -4.6, "HSE06": -5.5, "DD-PBE0": -5.5, "r²SCAN's_slowest_and_fastest_cells": [-8.8, -3.0]}}, "by_cell": {"cell 1": {"search": "5 paths that a learned potential proposed, 401 pulls and 13 bands met 171 sites and 51 converged saddles, in 10,634 force calls, of which the last 4,123 gained little or nothing.", "barrier_eV": {"r²SCAN": 2.14, "r²SCAN+rVV10": 2.11, "PBEsol": 1.93, "HSE06": 2.27, "DD-PBE0": 2.27, "r²SCAN in VASP 6.6.1": 2.05}, "r²SCAN": {"lowest_site": {"film's_bonds_changed": {"broken": {"In–O": 3, "Zn–O": 1}, "made": {"In–O": 3, "Zn–O": 1}}, "neighbours_Å": "O 1.98, O 2.06, In 2.64", "guest's_Bader_charge_e": 0.41, "cell's_moment_μB": 0, "film's_strain_energy_eV": 1.92, "atoms_within_3.6_Å_of_the_guest_xyz": "O 1.96 -0.26 0.19; O -2.00 0.49 0.10; In -0.31 2.62 0.21; O -1.39 -2.26 0.13; Ga -2.61 -1.14 -0.65; O 1.11 2.06 1.89; Zn 2.54 1.57 0.49; Zn -1.18 -1.89 2.10; Zn -2.09 1.03 2.04; O -0.93 -0.17 3.07; O 1.26 -1.66 -2.53; In 2.71 -1.79 -0.99; O -1.58 2.68 -1.45; O 1.65 2.95 -0.65; O -2.63 -0.27 -2.30; In 1.12 0.39 3.38"}, "highest_top": {"distance_from_the_lowest_site_Å": 7.0, "film's_bonds_changed_since_then": {"broken": {"In–O": 5, "Zn–O": 3}, "made": {"Ga–O": 2, "In–O": 4, "Zn–O": 1}}, "neighbours_Å": "O 2.10, O 2.27, O 2.33, Zn 2.54, O 2.57", "guest's_Bader_charge_e": 0.43, "cell's_moment_μB": 0, "highest_filled_level": {"over_the_film's_valence_edge_eV": 0.48, "share_on_the_guest": 0.38}, "film's_strain_energy_eV": 2.96, "atoms_within_3.6_Å_of_the_guest_xyz": "O 0.28 1.39 -1.55; O 0.16 -0.80 2.12; O -1.71 0.77 1.37; Zn -1.40 0.41 -2.08; O -0.92 -2.40 0.21; O 2.57 -1.05 -0.46; In 2.15 -1.31 1.67; In 2.62 1.17 -1.07; Ga -0.56 0.62 3.11; O 1.86 2.64 0.15; In 1.58 -1.78 -2.24; Ga -0.50 -2.61 2.01; Ga 0.33 3.25 -0.69; O -2.50 -1.18 -1.96; Ga -2.73 2.04 0.52; O -0.12 -1.16 -3.26; O -1.35 3.28 0.10; O 2.61 0.86 2.31"}, "hops": [{"top_eV": 1.89, "neighbours_at_the_top_Å": "O 2.14, O 2.22, O 2.27, In 2.57, In 2.75, In 2.81", "next_site_eV": 0.73, "neighbours_there_Å": "O 2.00, O 2.08, In 2.76, In 2.81, Zn 2.83", "guest_moves_Å": 2.0, "film's_largest_move_Å": 1.8, "lesser_sites_passed": 7}, {"top_eV": 1.94, "top_is": "the highest point of a pull or a band, as no saddle converged", "neighbours_at_the_top_Å": "O 1.97, O 2.09, Zn 2.48, Zn 2.49, O 2.60, In 2.63", "next_site_eV": 0.77, "neighbours_there_Å": "O 1.99, O 2.07, In 2.76, In 2.79, Zn 2.86", "guest_moves_Å": 0.0, "film's_largest_move_Å": 0.7, "lesser_sites_passed": 1}, {"top_eV": 1.69, "neighbours_at_the_top_Å": "O 2.08, O 2.32, O 2.34, In 2.50, Zn 2.53, O 2.55", "next_site_eV": 0.65, "neighbours_there_Å": "O 1.96, O 1.99, In 2.77, In 3.15", "guest_moves_Å": 3.8, "film's_largest_move_Å": 0.7, "lesser_sites_passed": 4}, {"top_eV": 1.33, "neighbours_at_the_top_Å": "O 2.05, O 2.49, O 2.58, O 2.62, In 2.64, In 2.90", "next_site_eV": 0.58, "neighbours_there_Å": "O 2.00, O 2.07, Ga 2.46, O 2.51, In 2.65", "guest_moves_Å": 3.2, "film's_largest_move_Å": 1.3, "lesser_sites_passed": 5}, {"top_eV": 2.14, "neighbours_at_the_top_Å": "O 2.10, O 2.27, O 2.33, Zn 2.54, O 2.57", "next_site_eV": 1.24, "neighbours_there_Å": "O 2.09, O 2.13, O 2.40, Zn 2.47, Zn 3.01", "guest_moves_Å": 3.8, "film's_largest_move_Å": 1.3, "lesser_sites_passed": 5}, {"top_eV": 1.97, "neighbours_at_the_top_Å": "O 2.06, O 2.18, O 2.45, Zn 2.61", "next_site_eV": 1.51, "neighbours_there_Å": "O 2.00, O 2.01, Zn 2.70", "guest_moves_Å": 3.5, "film's_largest_move_Å": 1.9, "lesser_sites_passed": 5}], "film's_bonds_changed_at_the_end": {"broken": {"Ga–O": 2, "In–O": 5, "Zn–O": 4}, "made": {"Ga–O": 1, "In–O": 3, "Zn–O": 2}}, "lasting_change_in_the_film_eV": -0.14}}, "cell 2": {"search": "6 paths that a learned potential proposed, 206 pulls and 14 bands met 145 sites and 29 converged saddles, in 8,066 force calls, of which the last 3,723 gained little or nothing.", "barrier_eV": {"r²SCAN": 2.49, "r²SCAN+rVV10": 2.54, "PBEsol": 2.48, "HSE06": 2.25, "DD-PBE0": 2.25}, "r²SCAN": {"lowest_site": {"film's_bonds_changed": {"broken": {"In–O": 2, "Zn–O": 8}, "made": {"In–O": 3, "Zn–O": 8}}, "neighbours_Å": "O 1.99, O 2.02, In 2.98, Ga 3.02", "guest's_Bader_charge_e": 0.43, "cell's_moment_μB": 0, "film's_strain_energy_eV": 1.65, "atoms_within_3.6_Å_of_the_guest_xyz": "O 1.15 -1.35 0.90; O -1.28 1.35 -0.78; O -0.99 -1.22 -2.24; Zn -2.08 1.43 1.10; O -2.38 -0.42 1.55; Zn 1.52 -0.35 2.52; In 2.27 0.95 -1.67; Ga -0.26 -2.68 -1.37; Ga 2.70 -1.43 -0.13; O 2.26 -1.14 -1.89; O -0.53 2.54 1.86; O 1.60 2.73 -0.51; O -1.36 -2.94 0.06; Zn 1.33 2.75 1.41; In -2.40 0.71 -2.46; In -0.40 3.24 -1.36; O 3.57 0.23 -0.09"}, "highest_top": {"distance_from_the_lowest_site_Å": 6.6, "film's_bonds_changed_since_then": {"broken": {"Ga–O": 2, "In–O": 4, "Zn–O": 12}, "made": {"Ga–O": 1, "In–O": 2, "Zn–O": 10}}, "neighbours_Å": "O 2.05, O 2.21, O 2.42, Zn 2.55", "guest's_Bader_charge_e": 0.42, "cell's_moment_μB": 0, "highest_filled_level": {"over_the_film's_valence_edge_eV": 0.02, "share_on_the_guest": 0.35}, "film's_strain_energy_eV": 2.41, "atoms_within_3.6_Å_of_the_guest_xyz": "O 0.43 2.00 0.15; O -1.60 -1.48 0.34; O 1.39 -1.93 -0.43; Zn -1.81 -0.08 1.79; In 2.05 1.41 -1.10; O 0.45 1.38 -2.56; Ga -0.67 2.55 1.45; In -0.39 -3.02 -0.40; O -0.49 -0.18 3.14; O -2.71 0.17 -1.68; O -2.36 1.75 1.35; Ga 1.68 -1.70 -2.43; O 3.33 0.15 0.88; O 2.86 -0.28 -1.94; O 0.01 -2.54 -2.49; Ga -3.19 -1.44 -0.69; O 1.65 -2.26 2.24"}, "hops": [{"top_eV": 2.2, "neighbours_at_the_top_Å": "O 2.12, O 2.29, O 2.33, In 2.71", "next_site_eV": 0.77, "neighbours_there_Å": "O 2.03, O 2.05, O 2.44, In 2.82", "guest_moves_Å": 1.8, "film's_largest_move_Å": 3.5, "lesser_sites_passed": 3}, {"top_eV": 2.18, "top_is": "the highest point of a pull or a band, as no saddle converged", "neighbours_at_the_top_Å": "O 2.03, O 2.16, O 2.28, Zn 2.54, Zn 2.80", "next_site_eV": 1.05, "neighbours_there_Å": "O 1.99, O 2.00, Zn 2.64, In 2.70, In 3.08", "guest_moves_Å": 2.9, "film's_largest_move_Å": 2.3, "lesser_sites_passed": 5}, {"top_eV": 2.12, "neighbours_at_the_top_Å": "O 2.10, O 2.23, O 2.24, Zn 2.59, In 2.64", "next_site_eV": 1.23, "neighbours_there_Å": "O 2.02, O 2.03, Ga 2.46, Zn 2.61, In 3.19", "guest_moves_Å": 1.4, "film's_largest_move_Å": 1.8, "lesser_sites_passed": 2}, {"top_eV": 2.44, "neighbours_at_the_top_Å": "O 1.99, O 2.02, In 2.67, Ga 2.86", "next_site_eV": 1.68, "neighbours_there_Å": "O 2.00, O 2.02, In 2.66, Zn 2.75", "guest_moves_Å": 4.3, "film's_largest_move_Å": 1.9, "lesser_sites_passed": 6}, {"top_eV": 2.49, "neighbours_at_the_top_Å": "O 2.05, O 2.21, O 2.42, Zn 2.55", "next_site_eV": 0.72, "neighbours_there_Å": "O 2.00, O 2.03, Ga 2.54, O 2.58, Zn 2.65", "guest_moves_Å": 3.0, "film's_largest_move_Å": 1.9, "lesser_sites_passed": 3}, {"top_eV": 2.14, "neighbours_at_the_top_Å": "O 2.01, O 2.23, O 2.45, O 2.55, In 2.69, Ga 2.79", "next_site_eV": 1.81, "neighbours_there_Å": "O 1.97, O 2.02, In 2.64", "guest_moves_Å": 3.1, "film's_largest_move_Å": 0.9, "lesser_sites_passed": 1}], "film's_bonds_changed_at_the_end": {"broken": {"In–O": 2, "Zn–O": 10}, "made": {"In–O": 1, "Zn–O": 10}}, "lasting_change_in_the_film_eV": -0.4}}, "cell 3": {"search": "6 paths that a learned potential proposed, 244 pulls and 18 bands met 140 sites and 22 converged saddles, in 8,524 force calls, of which the last 4,826 gained little or nothing.", "barrier_eV": {"r²SCAN": 2.92, "r²SCAN+rVV10": 2.91, "PBEsol": 2.63, "HSE06": 2.89, "DD-PBE0": 2.9}, "r²SCAN": {"lowest_site": {"film's_bonds_changed": {"broken": {"Ga–O": 1}}, "neighbours_Å": "O 2.04, O 2.05, Zn 2.76", "guest's_Bader_charge_e": 0.4, "cell's_moment_μB": 0, "film's_strain_energy_eV": 1.02, "atoms_within_3.6_Å_of_the_guest_xyz": "O 0.98 1.73 -0.48; O -0.96 -1.62 0.80; Zn -0.80 -1.23 -2.33; O -2.48 0.12 1.45; O 2.77 -0.58 -0.72; O 0.10 1.05 2.73; O 0.78 -0.16 -2.96; In 0.36 2.74 1.42; Ga -2.90 -1.23 0.20; Zn 0.96 1.74 -2.46; In -1.15 -0.63 2.89; Ga 2.66 -1.71 0.71; Ga -0.16 -3.22 0.35; O 2.22 -0.80 2.24; Zn 2.87 1.60 0.11; O -0.34 -3.07 -1.50; O -2.56 -1.67 -1.60; Ga 2.35 -1.02 -2.48; O -1.22 3.36 0.22"}, "highest_top": {"distance_from_the_lowest_site_Å": 5.8, "film's_bonds_changed_since_then": {"broken": {"In–O": 1, "Zn–O": 2}, "made": {"Ga–O": 1, "Zn–O": 1}}, "neighbours_Å": "O 2.01, O 2.25, O 2.27, In 2.70, In 2.79, Zn 2.84", "guest's_Bader_charge_e": 0.37, "cell's_moment_μB": 0, "highest_filled_level": {"over_the_film's_valence_edge_eV": -0.11, "share_on_the_guest": 0.33}, "film's_strain_energy_eV": 2.96, "atoms_within_3.6_Å_of_the_guest_xyz": "O 0.69 0.04 -1.89; O -0.93 1.34 1.54; O -0.12 -1.01 2.03; O 2.18 1.38 0.48; In 0.21 -2.69 -0.05; In 1.22 0.89 2.35; Zn -1.10 -0.66 -2.52; Zn -1.22 1.99 -1.63; Ga -1.93 -0.28 2.13; O -2.42 0.56 -1.66; O -1.29 -2.32 -1.45; Ga 2.16 -1.05 -1.92; O 0.31 3.09 -1.22; O 2.69 -0.56 1.99; Ga 2.05 2.70 -0.72; O 1.75 -2.77 -1.43"}, "hops": [{"top_eV": 2.83, "neighbours_at_the_top_Å": "O 2.15, O 2.42, O 2.44, O 2.55, Ga 2.64, In 2.65", "next_site_eV": 1.85, "neighbours_there_Å": "O 1.98, O 2.00, In 2.70, Zn 2.78", "guest_moves_Å": 5.0, "film's_largest_move_Å": 1.1, "lesser_sites_passed": 2}, {"top_eV": 2.92, "neighbours_at_the_top_Å": "O 2.01, O 2.25, O 2.27, In 2.70, In 2.79, Zn 2.84", "next_site_eV": 1.17, "neighbours_there_Å": "O 2.00, O 2.02, In 2.89", "guest_moves_Å": 2.6, "film's_largest_move_Å": 2.3, "lesser_sites_passed": 1}, {"top_eV": 2.15, "neighbours_at_the_top_Å": "O 1.97, O 2.38, O 2.40, Zn 2.46, In 2.67", "next_site_eV": 1.75, "neighbours_there_Å": "O 1.96, O 2.06, Zn 2.64, In 2.65", "guest_moves_Å": 1.4, "film's_largest_move_Å": 2.6, "lesser_sites_passed": 2}, {"top_eV": 2.2, "neighbours_at_the_top_Å": "O 2.01, O 2.33, O 2.44, Zn 2.59, In 2.84", "next_site_eV": 1.42, "neighbours_there_Å": "O 1.99, O 2.05", "guest_moves_Å": 1.4, "film's_largest_move_Å": 0.9, "lesser_sites_passed": 1}, {"top_eV": 1.81, "neighbours_at_the_top_Å": "O 2.15, O 2.20, O 2.54, Zn 2.59, Zn 2.69", "next_site_eV": 0.48, "neighbours_there_Å": "O 2.03, O 2.03, Zn 2.65", "guest_moves_Å": 3.1, "film's_largest_move_Å": 0.7, "lesser_sites_passed": 2}, {"top_eV": 2.55, "neighbours_at_the_top_Å": "O 2.08, O 2.22, Zn 2.54, In 2.65, Zn 2.74", "next_site_eV": 2.48, "neighbours_there_Å": "O 2.02, O 2.07, Zn 2.57, In 2.62, Zn 2.91", "guest_moves_Å": 2.5, "film's_largest_move_Å": 0.7, "lesser_sites_passed": 1}], "film's_bonds_changed_at_the_end": {"broken": {"In–O": 1}, "made": {"Ga–O": 1}}, "lasting_change_in_the_film_eV": 0.0}}}, "run_times": ["further relaxations at one charge, in r²SCAN at the searches' cutoff, in our DFT code, 3 runs (106 atoms): 72 to 96 s each on one H100.", "a stretch of the search for hops, in r²SCAN at the searches' cutoff, in our DFT code, 6 runs (106 atoms): 357 to 891 s each on one H100.", "searches for saddles and their ends with a learned potential, and not DFT, 6 runs (106 atoms): 209 to 410 s each on one shared H100.", "saddles from proposed paths, in r²SCAN at the searches' cutoff, in our DFT code, 3 runs (106 atoms): 97 to 169 s each on one H100.", "bands that could complete a lower chain, in r²SCAN at the searches' cutoff, in our DFT code, 3 runs (106 atoms): 35 to 52 s each on one H100.", "single points in r²SCAN, with the search for lower states, in our DFT code, 11 runs (105 to 106 atoms): 68 to 847 s each on 8 vCPUs (AMD EPYC 9755, Intel Xeon 6975P-C, Intel Xeon Platinum 8488C).", "single points in r²SCAN, then r²SCAN+rVV10, then PBEsol, with the search for lower states, in our DFT code, 9 runs (106 atoms): 103 to 302 s each on 8 vCPUs (AMD EPYC 9755).", "single points in HSE06, then DD-PBE0, with the search for lower states, in our DFT code, 9 runs (106 atoms): 16 to 50 s each on one H100.", "relaxations of the film with the guest taken out, in r²SCAN at the searches' cutoff, in our DFT code, 3 runs (105 atoms): 204 to 281 s each on 4 vCPUs (AMD EPYC 9755)."]}